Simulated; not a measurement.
{"formula": "Sr2MgWO6", "space_group": "I4/m", "property": "point defect", "of": {"defect": "Mg on W's site"}, "method": {"name": "HSE06 supercell at one k-point, with the atoms held where r²SCAN left them after a search in PBEsol, and corrected for its size", "program": "VASP 6.6.1, with our DFT code for the band gap and the permittivities, and pydefect 0.10.1 for the correction", "known_error": "This sort of defect wasn't checked systematically, but donors' levels deeper than 0.1 eV were 0.3 eV from measured ones on average, and anion vacancies' 0.5 eV; it binds localised holes less deeply than our study in r²SCAN, by up to 2 eV in the widest gaps."}, "notes": ["Charges from +4 to −4 were calculated, in a supercell of 60 atoms whose images lie 9.7 Å apart. There, at one mean-value k-point, away from Γ, VASP relaxed 41 defect structures with PBEsol, and then, with r²SCAN, the best at each charge that the defect held. A relaxation stops, often at its first step in the second functional, once it is predicted to gain under 4 meV more in the first or 8 meV in the second, and that gain is counted. One that runs out of steps may have up to 50 meV left. The size correction (after Kumagai and Oba) uses a static permittivity of 19 to 22 by axis.", "Each charge's spin was chosen at a k-point that splits degenerate levels, and in PBEsol unless another came close there, so a higher one may be the true one. Only the nearest neighbours are listed, so longer bonds may be left out.", "In such a compound of W, HSE06's gap may be too wide as well as too narrow, and the levels' depths err with it.", "The remaining notes are on the crystal's structure and ground state.", "In a wide-gap oxide of Ti, V, Nb, Ta, Mo or W, the gap in r²SCAN is typically 0 to 15% below the measured edge of absorption, by our tests."], "caution": "Some of these results are doubtful; see the notes after them.", "values": {"host_band_gap_eV": 4.46, "stable_charges": null, "transition_levels": [{"charges": "+1/-1", "above_valence_band_eV": null, "below_conduction_band_eV": null}, {"charges": "-1/-3", "above_valence_band_eV": 1.64, "below_conduction_band_eV": 2.82}, {"charges": "-3/-4", "above_valence_band_eV": 2.0, "below_conduction_band_eV": 2.46}]}, "structure": {"cell": {"a": 5.57, "c": 7.971}, "sites": [["Sr", "4d", 0, 0.5, 0.25], ["Mg", "2a", 0, 0, 0], ["W", "2b", 0, 0, 0.5], ["O", "4e", 0, 0, 0.259], ["O", "8h", 0.2238, 0.2946, 0]], "relaxed_in": "r²SCAN", "starting_structure": "a calculated one from the Materials Project"}, "ground_state": {"method": "r²SCAN", "program": "our DFT code", "energy_above_hull_meV_per_atom": 0, "magnetic_order": "none"}, "notes_on_the_results": {"notes": ["VASP then ran HSE06 on seven of the defect's structures and on the perfect cell, with the atoms held. Those are the states that were stable in r²SCAN or might become so, and the hybrid hasn't tested any other charge. The valence-band top is the perfect cell's highest level, moved by r²SCAN's step from its k-point to the true top, and the gap of 4.5 eV is HSE06's by our DFT code. These values leave out spin–orbit coupling, which narrows the ground state's gap by 0.02 eV.", "The study in r²SCAN has these doubts. At a charge of +1, but for the move of the valence-band top to HSE06's, holes are bound hardly more deeply than in the perfect crystal, if at all, and may lie on the host. So that charge isn't counted. By this method a hole also traps itself in the perfect crystal, by 0.57 eV, so no more than the rest of its depth binds it to the defect. Whether a charge more positive than −1 is stable isn't known, since that turns on an energy that this method can't give. The hybrid ran only on its structures, so a level beside a charge of +1 isn't settled here either.", "As the Fermi level rises through the gap, the defect's charge seems to go from +1 to −1, then −3, then −4. (+1/−1) isn't settled, and came out 1.23 eV above the valence-band top and 3.23 eV below the conduction-band bottom. It takes more than one electron at once (negative U), and there the charge 0 lies 0.18 eV higher. (−1/−3) lies 1.64 eV above the valence-band top and 2.82 eV below the conduction-band bottom. It takes more than one electron at once (negative U), and there the charge −2 lies 0.15 eV higher. (−3/−4) lies 2.00 eV above the valence-band top and 2.46 eV below the conduction-band bottom.", "Counting from the valence-band top, the study from r²SCAN's energies, in the same gap, has (+1/−1) at 1.16 eV; (−1/−2) at 1.72 eV; (−2/−3) unsettled at 1.82 eV; (−3/−4) at 2.26 eV. That study's energy at a charge of −3 isn't plain r²SCAN's, whose self-interaction tends to spread a carrier. The trapped hole's energy is taken from its orbital, as calculated in the same structure without that carrier. Not all of that study's levels are settled.", "At a charge of −4, it has 6 O at 2.04 Å, where W had 6 O at 1.92 Å. At a charge of −3, with one unpaired electron and 88% of the atoms' spin on two O, it has 6 O at 1.99 to 2.05 Å, where W had 6 O at 1.92 Å. At a charge of −1, with three unpaired electrons and 90% of the atoms' spin on six O, it has 6 O at 2.00 Å, where W had 6 O at 1.92 Å. At a charge of +1, with three unpaired electrons and 79% of the atoms' spin on four O, it has 6 O at 1.90 to 2.02 Å, where W had 6 O at 1.92 Å, and one O atom has moved 0.9 Å off its site, and two O have formed a bond of 1.45 Å.", "At a charge of +1, HSE06 leaves a force of 0.8 eV/Å, net of any in the perfect cell, on an atom, so that state might gain up to some tenths of an eV by relaxing. With self-interaction taken out, the study in r²SCAN traps a hole 2.26 eV from the valence-band top, at a charge of −3. Methods can differ by half an eV or more on such a carrier, even on one structure.", "In r²SCAN another spin lay about as low at a charge of −1. The hybrid wasn't run with that spin, so such a charge may be more stable than it seems here."]}, "run_times": {"this_property": ["Our DFT code, HSE06 single point with band energies (10 atoms, 4×4×4 k-mesh, bands at 5 k-points): 20 s on 16 vCPUs (AMD EPYC).", "Our DFT code, r²SCAN single point with band energies (10 atoms, 6×6×6 k-mesh, bands at 4 k-points): 6 s on 4 vCPUs (AMD EPYC).", "Our DFT code, r²SCAN DFPT Γ-point phonons, permittivity and Born charges with their ground state (10 atoms, 4×4×4 k-mesh, further k-points of its own for the field's response): 9 s on 16 vCPUs (AMD EPYC).", "pydefect, finite-size charge corrections, 56 runs: 2 to 3 s each on 4 vCPUs, summing to 2.4 min.", "Its runs, timed or not, include those on the perfect crystal, and the semilocal search for the defect's structures."]}}